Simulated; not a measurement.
{"title": "Diffusion of Ag through ScAl, by Al vacancies", "series": ["Ag in intermetallic compounds, on a host atom's site", "Guests in ScAl, on the Al site"], "method": "Plane-wave PAW DFT in our DFT code, in a neutral periodic cell of the ideal crystal, of fixed size, at 0 K, with no zero-point energy or spin–orbit coupling. The learned potential PET-OMat-S 1.0 proposed starting structures, and gives none of the values. r²SCAN relaxed them with quicker settings: a 2×2×2 k-mesh, a smearing of 0.2 eV, coarser grids, larger cores for a host's late metals, and plane waves that fade out around 390 eV. r²SCAN's energies are single points at those structures, on a 5×5×5 mesh (interpolated from a coarser one) with that cutoff at 450 eV and a search for lower electronic and magnetic states, and are extrapolated from a smearing of 0.1 eV to none. PBEsol, RPBE and optB86b-vdW gave single points on the coarse mesh, with spin only where r²SCAN has moments and with those structures stretched to each one's own lattice, and take r²SCAN's correction for the mesh.", "search": "The potential found 10 forms and tried 59 paths between them. r²SCAN then made 11 relaxations, screened the saddles that could matter by single points, and made 3 climbing-image elastic bands, from bent starts. No saddle's vibrations were calculated. The search allows one vacancy, within 6.1 Å of the guest, and at most one host atom on a wrong site, so it leaves out clusters of vacancies. This is diffusion through the perfect lattice, while in a real film grain boundaries are often much faster.", "definitions": "The migration barrier is the highest saddle of the lowest path found on which the guest can travel without end, over the defect's lowest form. The pair has to travel as a whole, so the vacancy must also get round the guest, or leave it and come back. A binding energy is positive where the two attract. The activation energies are the highest saddle over the lone guest on its site, with and without the cost of making the vacancy, and hold at low temperature while few guests are paired. But where a vacancy costs less than the binding energy, most guests on these sites are paired in equilibrium, so the one with equilibrium vacancies counts from the pair, and equals the migration barrier. Clusters aren't allowed for. A guest that prefers another sort of site has to pay that difference too. A removed host atom goes to a reservoir at either of two limits. Each is where the host meets that pure element (hexagonal close-packed Sc; face-centred cubic Al) or, if that comes first, where the other element's vacancies cost nothing. Each method has its own limits, which are named as in r²SCAN. These are outer bounds, which ignore antisites, the host's other compounds and any that the guest would form. A relaxation volume is by how much the defect would swell a free crystal, and directions are on the conventional cell's three axes.", "known_errors": "Against measurements, the main method's activation energies with equilibrium vacancies, taken at a pure element's chemical potential or midway between the two and not at these records' narrower limits, were 51% off on average (2.25 eV, and at worst 101% too high, for Mo in MoSi₂) for 10 cases in TiC, ZrC, NbC, NiAl, MoSi₂, TiSi₂, CoSi₂ and TiN, and 9 were too high. That misses our mark for the values. The other functionals erred alike. The cell's size and the search's limits explain a part. The rest, which wasn't tested, is probably that real samples are off stoichiometry, and diffuse by clusters of defects or along boundaries. So diffusion in a real film may be many decades faster. The barrier wasn't checked apart from the other terms. In tests, a final mesh 1.6 times as dense moved 9 barriers by 0.01 eV on average (0.4% of their size, and 0.03 eV at most), and 21 vacancies' formation energies by 0.03 eV on average (1.4% of their size, and 0.13 eV at most). Cells of twice the size moved 14 barriers by 0.09 eV on average (3.0% of their size, and 0.39 eV at most), and 12 vacancies' formation energies by 0.07 eV on average (2.3% of their size, and 0.29 eV at most). VASP in our DFT code's place moved 7 barriers by 0.01 eV on average (0.3% of their size, and 0.02 eV at most), and 4 vacancies' formation energies by 0.01 eV on average (0.3% of their size, and 0.02 eV at most). The search can miss a lower path or form. Of 53 routes that a test searched again, twice as hard and with other potentials, 4 ended with a saddle or a resting form over 0.1 eV lower, and 2 with one that much higher, by up to 23% of the barrier. Binding energies are less sure in proportion. The denser mesh moved 7 of them by 0.03 eV on average (9% of their size, and 0.06 eV at most), and the larger cells moved 10 by 0.04 eV (10%, and 0.14 eV at most).", "doubts": ["Some of these results are doubtful; see the notes after them."], "host": {"name": "ScAl", "structure": "CsCl type", "space_group": "Pm-3m (221)", "r²SCAN lattice constants, Å": [3.371, 3.371, 3.371], "r²SCAN bulk modulus, GPa": 81, "supercell": "108 sites, at least 14.3 Å from their images", "formation energy, eV per atom": {"r²SCAN": -0.49, "PBEsol": -0.47, "RPBE": -0.43, "optB86b-vdW": -0.48}, "r²SCAN mean Bader charges, e": {"Sc": 1.28, "Al": -1.28}, "r²SCAN chemical potentials, in eV from the pure elements'": {"Sc-rich": {"Sc": 0.0, "Al": -0.98}, "Al-rich": {"Sc": -0.98, "Al": 0.0}}}, "values": {"migration barrier, eV": {"r²SCAN": 2.71, "PBEsol": 2.56, "RPBE": 2.39, "optB86b-vdW": 2.45}, "vacancy's formation energy, eV": {"against pure Al": {"r²SCAN": 1.44, "PBEsol": 1.51, "RPBE": 1.24, "optB86b-vdW": 1.44}, "Sc-rich": {"r²SCAN": 0.45, "PBEsol": 0.58, "RPBE": 0.38, "optB86b-vdW": 0.49}, "Al-rich": {"r²SCAN": 1.44, "PBEsol": 1.51, "RPBE": 1.24, "optB86b-vdW": 1.44}}, "activation energy with equilibrium vacancies, eV": {"Sc-rich": {"r²SCAN": 3.18, "PBEsol": 3.14, "RPBE": 2.78, "optB86b-vdW": 2.96}, "Al-rich": {"r²SCAN": 4.17, "PBEsol": 4.07, "RPBE": 3.64, "optB86b-vdW": 3.91}}, "binding energy of the lowest pair, eV": {"r²SCAN": -0.02, "PBEsol": 0.01, "RPBE": -0.02, "optB86b-vdW": -0.02}, "activation energy at a fixed concentration of vacancies, eV": {"r²SCAN": 2.73, "PBEsol": 2.56, "RPBE": 2.4, "optB86b-vdW": 2.46}, "r²SCAN binding energy of a pair 5.84 Å apart, eV": -0.02, "the path's highest hop that moves the guest": {"in which": "the guest moves 3.58 Å", "its top over the lowest pair, eV": {"r²SCAN": 2.33, "PBEsol": 2.31, "RPBE": 2.1, "optB86b-vdW": 2.18}}, "directions": "That barrier is for travel in all three dimensions.", "agreement": "r²SCAN, PBEsol, RPBE and optB86b-vdW put the migration barrier from 2.39 to 2.71 eV, a spread of 12% of r²SCAN's value."}, "rates": {"about": "Each is log₁₀ of a rate in s⁻¹, as ν exp(−E/kT) with that functional's energy. ν is 6.5 THz, the frequency in a sine-shaped well of the limiting hop's r²SCAN height, length and mass. That leaves out the entropy and the number of equivalent hops, which can add two or more decades, and an error of 0.1 eV is 0.75 decades at 400 °C.", "one pair's passages over the highest saddle": {"100 °C": {"r²SCAN": -23.7, "PBEsol": -21.8, "RPBE": -19.4, "optB86b-vdW": -20.2}, "400 °C": {"r²SCAN": -7.5, "PBEsol": -6.4, "RPBE": -5.1, "optB86b-vdW": -5.5}, "800 °C": {"r²SCAN": 0.1, "PBEsol": 0.8, "RPBE": 1.6, "optB86b-vdW": 1.3}}}, "the lowest form, in r²SCAN": {"form": "The guest is on a site of Al, 0.06 Å from its centre. Empty site: Al (5.8 Å from the guest).", "guest's nearest atoms' distances, Å": {"Sc": [2.9, 2.91, 2.91, 2.94, 2.95, 2.95, 2.98, 2.99], "Al": [3.32, 3.32, 3.33, 3.39, 3.4, 3.41]}, "guest's Bader charge, e": -1.4, "guest's Bader volume, Å³": 25.9, "guest's moment, μB": 0.0, "relaxation volume, Å³": 0.8, "atoms around the guest (x y z from it, Å)": "Sc -1.72 -1.65 1.65; Sc 1.66 -1.65 -1.73; Sc 1.66 1.73 1.65; Sc -1.72 1.73 1.65; Sc -1.72 -1.65 -1.73; Sc 1.66 1.73 -1.73; Sc -1.71 1.72 -1.72; Sc 1.73 -1.72 1.72; Al -0.01 0.02 3.32; Al -0.01 -3.32 -0.02; Al 3.33 0.02 -0.02; Al -3.39 0.03 -0.03; Al -0.03 3.40 -0.03; Al -0.03 0.03 -3.41"}, "the highest saddle, in r²SCAN": {"on a hop in which": "an atom of Al moves 3.39 Å", "that atom's nearest atoms' distances, Å": {"Sc": [2.65, 2.65, 2.66, 2.66]}, "guest's nearest atoms' distances, Å": {"Sc": [2.86, 2.87, 2.89, 2.89, 2.98, 2.98, 2.99, 3.0], "Al": [3.15, 3.23, 3.42, 3.43, 3.46]}, "guest's Bader charge, e": -1.53, "guest's Bader volume, Å³": 27.2, "guest's moment, μB": 0.0, "relaxation volume, Å³": 11.5, "atoms around the guest (x y z from it, Å)": "Sc -1.62 1.55 -1.77; Sc -1.61 1.55 1.79; Sc 1.81 1.53 -1.64; Sc 1.81 1.53 1.67; Sc 1.61 -1.92 -1.62; Sc 1.60 -1.91 1.64; Sc -1.63 -1.67 -1.87; Sc -1.63 -1.65 1.90; Al 0.04 3.15 0.01; Al -3.23 -0.09 0.01; Al 3.41 -0.29 0.01; Al 0.20 -0.11 -3.42; Al 0.20 -0.10 3.45"}, "path": {"about": "Energies here are r²SCAN's with the quicker settings, over form A, which is the lowest with the final ones. These hops can be repeated without end, and each round advances the guest by 1.95 Å along [1 -1 -1] on average.", "forms": {"A": {"energy, eV": 0.0, "form": "The guest is on a site of Al, 0.06 Å from its centre. Empty site: Al (5.8 Å from the guest)."}, "B": {"energy, eV": 0.04, "form": "The guest is on a site of Al, 0.04 Å from its centre. Empty site: Al (4.7 Å from the guest)."}, "C": {"energy, eV": 0.01, "form": "The guest is on a site of Al, 0.11 Å from its centre. Empty site: Al (3.5 Å from the guest)."}}, "hops": [{"from": "A", "to": "B", "in which": "an atom of Al moves 3.39 Å", "top, eV": 2.64}, {"from": "B", "to": "C", "in which": "an atom of Al moves 3.39 Å", "top, eV": 2.69}, {"from": "C", "to": "C", "in which": "the guest moves 3.58 Å", "top, eV": 2.33}, {"from": "C", "to": "B", "in which": "an atom of Al moves 3.39 Å", "top, eV": 2.69}, {"from": "B", "to": "A", "in which": "an atom of Al moves 3.39 Å", "top, eV": 2.64}]}, "notes_on_the_results": {"doubts": ["With the highest saddle the whole cell distorts (its far half by 0.10 Å), so that energy may depend much on the cell's size.", "A host atom's hop limits the path, and atoms can take wrong sites well under its top. Cycles with two host atoms on wrong sites weren't tried, so the barrier is an upper bound."]}, "run_times": ["r²SCAN relaxation of the perfect supercell, in our DFT code (108 atoms): 83 s on 16 vCPUs (AMD EPYC).", "r²SCAN single points at the full cutoff, on the fine mesh with a search for lower electronic states, and on the coarse mesh, in our DFT code, 8 runs (107 to 108 atoms): 31 to 39 s each on one H100.", "single points in PBEsol, RPBE, optB86b-vdW, in our DFT code, 4 runs (107 to 108 atoms): 9 to 29 s each on one H100.", "relaxations of a reference crystal or molecule in each functional, in our DFT code, 8 runs (1 to 2 atoms): 5 to 20 s each on 8 vCPUs (AMD EPYC, Intel Xeon).", "a search for forms and paths with the learned potential PET-OMat-S 1.0, which only proposes structures (107 atoms): 733 s on 8 vCPUs (AMD EPYC).", "a stretch of the search for the lowest path, which is many r²SCAN relaxations and elastic bands, in our DFT code (107 atoms): 91 s on one H100.", "a search for single sites' forms with the learned potential PET-OMat-S 1.0, which only proposes structures, 2 runs (107 to 108 atoms): 57 to 127 s each on 4 vCPUs (AMD EPYC, Intel Xeon).", "r²SCAN relaxations of one site, in our DFT code, 2 runs (107 to 108 atoms): 83 to 117 s each on 8 vCPUs (AMD EPYC, AMD EPYC 9755)."]}